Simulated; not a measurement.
{"material": "amorphous B₀.₆Hf₀.₄O₁.₄₆N₀.₁₆ on Si", "family": "amorphous insulators on silicon, germanium and other cubic channels", "design": {"channel": "Si", "host": "B", "guest": "Hf", "share": 0.4, "nitrogen": 0.1}, "what": "one cell of amorphous B₀.₆Hf₀.₄O₁.₄₆N₀.₁₆", "formula": "Hf18B27N7O66", "method": "Quenched from the melt with the learned potential PET-MAD, which also gave the vibrations, and relaxed with its cell in r²SCAN (our DFT code). The gap with vibrations is from one snapshot, so its difference from the gap at rest is noisy. A gap is at Γ. It passes over one filled level for every 20 anions, and up to as many empty ones that are spread over fewer than ten atoms. The optical permittivity is from r²SCAN in VASP.", "check_against_measurements": {"summary": "This method failed its check, against internal photoemission from one group on 12 channels and photoemission from seven groups on silicon. Between channels, a change in the insulator's conduction edge over the channel's valence edge was 0.68 eV off (root mean square), where 0.5 was allowed and predicting no change gives 0.70. A change of insulator was 0.69 eV off for electrons, against 0.64, and 0.87 for holes, against 0.92. Without silica, both were about twice as far off as predicting no change. Against internal photoemission, the conduction edges of insulators other than silica lay 0.5 eV too low on silicon, on average, and 0.5 eV too high on germanium. Barriers for holes were 0.7 eV too high on average, and Al₂O₃'s and HfO₂'s on silicon 0.9 to 2.3 eV too high. Nine of the alloy channels weren't compared, SiGe among them. The channel's gap, which the barrier for electrons subtracts, is unchecked, as are the density, the permittivity and the bonds.", "properties": {}}, "caveats": ["By our own rule, a cell is partly crystallised if its cations' strongest Bragg peak is over half a perfect crystal's. Glassy ones have 0.15 to 0.4 of it, and some lie between.", "The hybrid's gaps of these glasses can miss those of real films by about 2 eV either way. Silica's is 9.9 eV against a measured 8.9 (Afanas'ev and Stesmans, 2000)."], "quench_ps": 14.7, "partly_crystallised": false, "density_g_cm3": 5.062, "optical_permittivity_zz": 3.143, "gap_ev": {"r2scan": 4.766, "hse06": 5.847, "dielectric_dependent_pbe0": 7.291, "dielectric_dependent_pbe0_with_vibrations": 6.641}, "cations": {"B": {"anions_around": 3.037, "median_bond_angstrom": 1.388}, "Hf": {"anions_around": 6.222, "median_bond_angstrom": 2.151}}, "largest_force_left_ev_angstrom": 0.034, "structure_from_learned_potential": {"lattice_angstrom": [[11.685, 0.0, 0.0], [0.0, 11.685, 0.0], [0.0, 0.0, 11.685]], "sites_fractional": [["B", 0.8758, 0.6346, 0.4062], ["O", 0.0338, 0.9523, 0.8048], ["B", 0.8277, 0.8884, 0.6767], ["O", 0.4907, 0.4512, 0.3005], ["O", 0.8426, 0.5245, 0.944], ["O", 0.7742, 0.986, 0.6488], ["O", 0.1559, 0.4654, 0.4819], ["B", 0.4192, 0.1495, 0.7448], ["O", 0.0163, 0.3729, 0.1064], ["B", 0.4388, 0.7815, 0.3052], ["N", 0.804, 0.825, 0.7845], ["O", 0.0369, 0.3241, 0.2915], ["O", 0.7727, 0.9039, 0.3941], ["N", 0.6375, 0.1665, 0.1097], ["Hf", 0.234, 0.6053, 0.4311], ["O", 0.9998, 0.1611, 0.0387], ["O", 0.6104, 0.5524, 0.7302], ["O", 0.656, 0.7238, 0.6081], ["O", 0.2069, 0.9845, 0.5044], ["O", 0.3915, 0.8711, 0.3625], ["O", 0.0759, 0.3622, 0.8663], ["O", 0.0919, 0.1037, 0.2622], ["O", 0.06, 0.5989, 0.842], ["O", 0.1999, 0.5141, 0.0265], ["O", 0.6922, 0.663, 0.9272], ["B", 0.5675, 0.1523, 0.2086], ["Hf", 0.1508, 0.311, 0.4216], ["O", 0.9079, 0.8304, 0.6106], ["B", 0.4595, 0.828, 0.7105], ["B", 0.1371, 0.0653, 0.5451], ["Hf", 0.3517, 0.4082, 0.9859], ["O", 0.9751, 0.7039, 0.41], ["Hf", 0.654, 0.8062, 0.4527], ["O", 0.3991, 0.5044, 0.1261], ["O", 0.0282, 0.937, 0.0802], ["O", 0.2112, 0.789, 0.812], ["B", 0.7531, 0.2644, 0.526], ["Hf", 0.228, 0.6271, 0.8886], ["O", 0.2786, 0.262, 0.3282], ["O", 0.2671, 0.6317, 0.7042], ["O", 0.5256, 0.2034, 0.7629], ["B", 0.9639, 0.3696, 0.2106], ["B", 0.7806, 0.6157, 0.9847], ["O", 0.2082, 0.7458, 0.0237], ["Hf", 0.1166, 0.2241, 0.1419], ["O", 0.1886, 0.7614, 0.46], ["N", 0.1463, 0.1233, 0.753], ["O", 0.5502, 0.7512, 0.3293], ["Hf", 0.3918, 0.9721, 0.4943], ["O", 0.0991, 0.7446, 0.6527], ["B", 0.5468, 0.2901, 0.8431], ["O", 0.7774, 0.6555, 0.4584], ["O", 0.6185, 0.111, 0.3067], ["B", 0.0707, 0.0285, 0.7298], ["B", 0.167, 0.3744, 0.7978], ["B", 0.3726, 0.1851, 0.3224], ["Hf", 0.9519, 0.711, 0.7489], ["B", 0.1522, 0.2139, 0.6659], ["B", 0.2334, 0.1006, 0.839], ["N", 0.5798, 0.9632, 0.5064], ["O", 0.8893, 0.0604, 0.2579], ["Hf", 0.117, 0.8866, 0.9473], ["B", 0.0003, 0.0393, 0.3], ["B", 0.8574, 0.8603, 0.894], ["O", 0.0145, 0.9545, 0.3783], ["O", 0.6924, 0.4734, 0.3101], ["O", 0.3965, 0.6129, 0.4726], ["O", 0.9451, 0.7411, 0.2187], ["O", 0.4775, 0.3854, 0.8455], ["O", 0.2915, 0.5115, 0.2883], ["O", 0.6721, 0.1808, 0.5619], ["N", 0.2763, 0.2685, 0.0832], ["O", 0.2602, 0.4413, 0.8289], ["O", 0.8138, 0.6698, 0.0858], ["O", 0.0471, 0.0116, 0.6118], ["O", 0.39, 0.5786, 0.9183], ["O", 0.0118, 0.6114, 0.0834], ["O", 0.8209, 0.9444, 0.9625], ["B", 0.8069, 0.4657, 0.2963], ["O", 0.4293, 0.4601, 0.6013], ["Hf", 0.6444, 0.7314, 0.7803], ["Hf", 0.7326, 0.0683, 0.4126], ["Hf", 0.2477, 0.6348, 0.1519], ["O", 0.8555, 0.5899, 0.6869], ["O", 0.4714, 0.2767, 0.0373], ["Hf", 0.0591, 0.8555, 0.5058], ["Hf", 0.8976, 0.0394, 0.0842], ["O", 0.7499, 0.3768, 0.5621], ["O", 0.2205, 0.0218, 0.9226], ["O", 0.8249, 0.218, 0.4468], ["O", 0.1766, 0.3238, 0.6928], ["O", 0.1262, 0.6553, 0.2784], ["O", 0.8898, 0.5359, 0.3436], ["O", 0.3368, 0.1611, 0.8261], ["O", 0.3848, 0.8543, 0.63], ["O", 0.6312, 0.268, 0.9201], ["B", 0.5874, 0.4829, 0.3563], ["B", 0.9243, 0.6739, 0.1227], ["O", 0.85, 0.3885, 0.2214], ["O", 0.5545, 0.894, 0.7487], ["Hf", 0.0047, 0.485, 0.9656], ["N", 0.1391, 0.187, 0.5463], ["B", 0.0211, 0.7022, 0.2958], ["O", 0.4242, 0.0793, 0.6536], ["B", 0.2013, 0.7289, 0.71], ["B", 0.397, 0.4861, 0.2412], ["Hf", 0.6084, 0.0447, 0.6512], ["B", 0.4605, 0.5277, 0.5144], ["N", 0.4403, 0.1826, 0.217], ["O", 0.3939, 0.1212, 0.4146], ["O", 0.3698, 0.7227, 0.2281], ["O", 0.5755, 0.5169, 0.4699], ["B", 0.3896, 0.2343, 0.1181], ["Hf", 0.7219, 0.5432, 0.5971], ["O", 0.9537, 0.7901, 0.9144], ["Hf", 0.4381, 0.5381, 0.7536], ["B", 0.5892, 0.2339, 0.0267], ["O", 0.4675, 0.7197, 0.7628]]}, "structure_after_r2scan": {"lattice_angstrom": [[11.128, 0.22, -0.305], [0.22, 11.005, -0.298], [-0.305, -0.298, 12.5]], "sites_fractional": [["B", 0.846, 0.6294, 0.3892], ["O", 0.0497, 0.9873, 0.809], ["B", 0.8469, 0.9192, 0.7044], ["O", 0.468, 0.4191, 0.3143], ["O", 0.8527, 0.5418, 0.9427], ["O", 0.804, 0.0311, 0.6848], ["O", 0.1195, 0.4276, 0.4388], ["B", 0.4526, 0.18, 0.7217], ["O", 0.0067, 0.371, 0.0808], ["B", 0.4169, 0.7505, 0.3176], ["N", 0.8254, 0.8591, 0.8032], ["O", 0.007, 0.3126, 0.2529], ["O", 0.7202, 0.833, 0.3634], ["N", 0.6263, 0.1306, 0.1129], ["Hf", 0.2116, 0.5624, 0.4073], ["O", 0.9045, 0.2023, 0.1121], ["O", 0.631, 0.5473, 0.7359], ["O", 0.6322, 0.7059, 0.5981], ["O", 0.1924, 0.962, 0.4945], ["O", 0.4158, 0.8317, 0.4089], ["O", 0.0848, 0.3723, 0.8551], ["O", 0.0531, 0.0819, 0.3228], ["O", 0.0758, 0.615, 0.8542], ["O", 0.2159, 0.5325, 0.0275], ["O", 0.6941, 0.6916, 0.914], ["B", 0.5495, 0.1196, 0.2039], ["Hf", 0.0724, 0.2581, 0.3999], ["O", 0.904, 0.841, 0.6302], ["B", 0.4761, 0.851, 0.7086], ["B", 0.1401, 0.0602, 0.5487], ["Hf", 0.3745, 0.4142, 0.9925], ["O", 0.9415, 0.7101, 0.3981], ["Hf", 0.6024, 0.7686, 0.4513], ["O", 0.4417, 0.4815, 0.1325], ["O", 0.1133, 0.051, 0.0693], ["O", 0.2339, 0.8139, 0.8256], ["B", 0.8106, 0.2573, 0.5167], ["Hf", 0.2505, 0.6509, 0.9032], ["O", 0.2288, 0.2142, 0.2823], ["O", 0.2877, 0.6383, 0.729], ["O", 0.5712, 0.2206, 0.7491], ["B", 0.9233, 0.3279, 0.1608], ["B", 0.7842, 0.6411, 0.9749], ["O", 0.2195, 0.7785, 0.0279], ["Hf", 0.1223, 0.2165, 0.1398], ["O", 0.161, 0.7171, 0.4767], ["N", 0.1761, 0.1428, 0.741], ["O", 0.5145, 0.6721, 0.3256], ["Hf", 0.3893, 0.985, 0.4999], ["O", 0.1146, 0.7647, 0.6712], ["B", 0.5774, 0.2793, 0.8538], ["O", 0.7722, 0.6185, 0.4682], ["O", 0.6054, 0.0729, 0.2927], ["B", 0.0909, 0.0486, 0.7304], ["B", 0.1786, 0.3875, 0.7936], ["B", 0.3421, 0.1561, 0.292], ["Hf", 0.9731, 0.7334, 0.7691], ["B", 0.1718, 0.2312, 0.6544], ["B", 0.273, 0.1237, 0.8187], ["N", 0.5906, 0.9594, 0.506], ["O", 0.8506, 0.0289, 0.2682], ["Hf", 0.1498, 0.9382, 0.9489], ["B", 0.955, 0.0236, 0.339], ["B", 0.8756, 0.8938, 0.911], ["O", 0.9322, 0.9608, 0.4285], ["O", 0.6814, 0.4338, 0.3251], ["O", 0.3678, 0.5455, 0.4837], ["O", 0.9339, 0.7733, 0.218], ["O", 0.5167, 0.3859, 0.8708], ["O", 0.2879, 0.5223, 0.254], ["O", 0.7292, 0.161, 0.5154], ["N", 0.2682, 0.2837, 0.0731], ["O", 0.2809, 0.4434, 0.8381], ["O", 0.8129, 0.7038, 0.0721], ["O", 0.0601, 0.015, 0.6221], ["O", 0.4182, 0.5886, 0.9283], ["O", 0.0234, 0.644, 0.0848], ["O", 0.8258, 0.9679, 0.9864], ["B", 0.7769, 0.4589, 0.2663], ["O", 0.4466, 0.4384, 0.6321], ["Hf", 0.6746, 0.7396, 0.765], ["Hf", 0.7249, 0.0068, 0.395], ["Hf", 0.2073, 0.6615, 0.1525], ["O", 0.8435, 0.626, 0.7081], ["O", 0.4638, 0.2428, 0.0277], ["Hf", 0.0471, 0.8421, 0.5246], ["Hf", 0.8038, 0.0691, 0.1169], ["O", 0.7884, 0.3608, 0.5789], ["O", 0.2722, 0.0493, 0.8998], ["O", 0.9064, 0.2452, 0.4537], ["O", 0.1806, 0.3505, 0.6862], ["O", 0.1005, 0.6537, 0.2824], ["O", 0.8442, 0.56, 0.2952], ["O", 0.3787, 0.1857, 0.8031], ["O", 0.3859, 0.8811, 0.639], ["O", 0.6379, 0.2152, 0.9328], ["B", 0.5732, 0.4439, 0.3695], ["B", 0.9234, 0.7054, 0.1209], ["O", 0.8106, 0.3873, 0.1818], ["O", 0.5818, 0.9186, 0.7274], ["Hf", 0.0225, 0.4899, 0.9687], ["N", 0.1594, 0.1847, 0.5451], ["B", 0.9934, 0.712, 0.2973], ["O", 0.4455, 0.1235, 0.623], ["B", 0.2231, 0.7461, 0.729], ["B", 0.4031, 0.4758, 0.2327], ["Hf", 0.6382, 0.0682, 0.6332], ["B", 0.4547, 0.4796, 0.5336], ["N", 0.421, 0.1582, 0.1995], ["O", 0.3753, 0.0996, 0.3832], ["O", 0.3287, 0.7569, 0.24], ["O", 0.5693, 0.4641, 0.4825], ["B", 0.376, 0.221, 0.1052], ["Hf", 0.7301, 0.5311, 0.604], ["O", 0.9855, 0.8323, 0.9297], ["Hf", 0.457, 0.5424, 0.7692], ["B", 0.5807, 0.1955, 0.025], ["O", 0.4883, 0.7433, 0.7657]]}, "run_times": ["r²SCAN and HSE06 on the channel's crystal in our DFT code (8 atoms): 26 s on 16 vCPUs (Intel Xeon).", "melt, quench and vibrations of the glass with PET-MAD, 6 runs (118 atoms): 1,374 to 3,660 s each on 4 vCPUs (AMD EPYC, Intel Xeon).", "r²SCAN relaxation of the glass in our DFT code, 6 runs (118 atoms): 161 to 790 s each on 16 vCPUs (AMD EPYC, Intel Xeon).", "levels of the glass in our DFT code, once with HSE06 and twice with dielectric-dependent PBE0, 6 runs (118 atoms): 433 to 765 s each on 16 vCPUs (AMD EPYC, Intel Xeon).", "melt and quench of the insulator on the channel with PET-MAD, 10 runs (234 atoms): 495 to 1,860 s each on 16 vCPUs (AMD EPYC, Intel Xeon).", "r²SCAN relaxation of the stack in our DFT code, 10 runs (234 atoms): 176 to 423 s each on 16 vCPUs (AMD EPYC, Intel Xeon)."]}